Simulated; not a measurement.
{"formula": "Rb3CeF6", "space_group": "Fm-3m", "property": "Bader charges", "method": {"name": "r²SCAN+U (U = 1 eV on Ce), with Bader's analysis of the density", "program": "our DFT code", "known_error": "In our tests on over 100 crystals, our DFT code's and VASP's mean charges of an element differed by 0.01 e in the median, and by about 0.3 e at most, in perchlorates, where our DFT code's match a calculation with all the electrons."}, "notes": ["A Bader charge is not an oxidation state: in a salt it's usually smaller, and in an alloy it also counts how the atoms share the space.", "Our own script averages the atoms' charges, and gives any maximum of the density on a bond between two like atoms of a non-metal or metalloid to those atoms.", "The remaining notes are on the crystal's structure and ground state.", "A real form can lie above another if it is made at high pressure or temperature. DFT can also misrank two forms, as r²SCAN puts rutile above anatase, and hcp Co above bcc.", "In our tests on UO₂, CeO₂ and CeF₃, the gap in r²SCAN+U was about 1 to 3 eV too narrow (against the measured gaps in Chen and Kaltsoyannis, J. Phys. Chem. C 126, 11426, 2022; Lukens et al., Chemical Science, 2023; and Itoh et al., Journal of Luminescence, 2009).", "r²SCAN+U can choose the wrong magnetic order, or give one to a crystal that really has none."], "caution": "The crystal's structure or ground state is in some doubt; see the notes after the results.", "values": {"mean_charges_e": {"Rb": 0.92, "Ce": 2.27, "F": -0.84}, "mean_basin_volumes_Å3": {"Rb": 29.9, "Ce": 18.0, "F": 20.8}}, "structure": {"cell": {"a": 9.819}, "sites": [["Rb", "4a", 0, 0, 0], ["Rb", "8c", 0.25, 0.25, 0.25], ["Ce", "4b", 0.5, 0.5, 0.5], ["F", "24e", 0.2679, 0, 0]], "relaxed_in": "r²SCAN+U (U = 1 eV on Ce)", "starting_structure": "a calculated one from the Materials Project"}, "ground_state": {"method": "r²SCAN+U", "program": "our DFT code", "energy_above_hull_meV_per_atom": 106, "magnetic_order": "ferromagnetic", "kind_of_order_is_decided_in_this_method": false}, "notes_on_the_results": {"notes": ["The remaining notes are on the crystal's structure and ground state.", "Another structure of this formula, one from Alexandria in space group P2_1/c, lies 80 meV per atom below the crystal.", "The magnetic order is undecided, since the lowest states are too close to rank with confidence."]}, "run_times": {"this_property": ["Our DFT code, r²SCAN+U single point with Bader charges (10 atoms, 6×6×6 k-mesh, spin-polarised): 25 s on 4 vCPUs (AMD EPYC)."]}}